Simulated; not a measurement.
{"formula": "Na8Fe2O7", "space_group": "P2_1/c", "property": "magnetic ground state among collinear orders", "method": {"name": "r²SCAN+U (U = 2.5 eV on Fe)", "program": "dft", "known_error": "On oxides and halides with a U in our tests, it told rightly whether a magnet has a net moment or is an antiferromagnet in 158 of 184, missed measured ordered moments by 0.3 μB on average, and gave an order to 10 of 11 that really have none. Its competing phases and elements may have used any of our builds. Put on one zero, their energies agreed within 0.13 meV per atom in nine of ten, but about one magnetic run in fifty ended in another state."}, "notes": ["The moments are spins alone, and a site's is that within a sphere whose radius is about 0.4 of its atom's shortest bond.", "A label such as Fe1 counts that element's sites, in the structure's order.", "In our tests on oxides, the gap in r²SCAN with a U missed measured ones by 0.5 eV on average, and was about as often too wide as too narrow."], "caution": "Some of these results are doubtful; see the notes after them.", "values": {"magnetic_order": "antiferromagnetic", "kind_of_order_is_decided_in_this_method": true, "net_moment_μB_per_formula_unit": 0.0, "site_moments_μB": {"Fe1": [3.7, -3.7], "Fe2": [3.71, -3.71], "O1": [0.17, -0.17], "O2": [0.18, -0.18], "O3": [0.19, -0.19], "O4": [0.19, -0.19], "O5": [0.18, -0.18], "O7": [0.18, -0.18]}, "list_of_orders": [{"order": "the ground state's order (spins opposed in all of the Fe1–Fe2 pairs at 3.32 Å, none of the Fe1–Fe1 pairs at 5.06 Å, none of the Fe1–Fe2 pairs at 5.49 Å and all at 5.60 Å)", "energy_meV_per_magnetic_atom": -41}, {"order": "spins opposed in all of the Fe1–Fe2 pairs at 3.32 Å, none of the Fe1–Fe1 pairs at 5.06 Å, none of the Fe1–Fe2 pairs at 5.49 Å and none at 5.60 Å", "energy_meV_per_magnetic_atom": -40}, {"order": "spins opposed in all of the Fe1–Fe2 pairs at 3.32 Å, none of the Fe1–Fe1 pairs at 5.06 Å, all of the Fe1–Fe2 pairs at 5.49 Å and none at 5.60 Å", "energy_meV_per_magnetic_atom": -40}, {"order": "parallel spins", "energy_meV_per_magnetic_atom": 0}]}, "structure": {"cell": {"a": 8.669, "b": 10.935, "c": 10.035, "beta": 107.72}, "sites": [["Na", "4e", -0.0007, 0.2322, 0.1274], ["Na", "4e", 0.067, 0.0261, 0.644], ["Na", "4e", 0.1608, 0.5045, 0.4847], ["Na", "4e", 0.2131, 0.2496, 0.9295], ["Na", "4e", 0.2426, 0.5521, 0.7905], ["Na", "4e", 0.3824, 0.025, 0.579], ["Na", "4e", 0.3955, 0.7404, 0.468], ["Na", "4e", 0.4126, 0.0367, 0.8563], ["Fe", "4e", 0.1926, 0.7177, 0.1538], ["Fe", "4e", 0.4067, 0.204, 0.2261], ["O", "4e", 0.0413, 0.6502, 0.6063], ["O", "4e", 0.1726, 0.6153, 0.9965], ["O", "4e", 0.1793, 0.619, 0.3028], ["O", "4e", 0.2467, 0.1746, 0.6824], ["O", "4e", 0.3939, 0.1105, 0.0658], ["O", "4e", 0.3973, 0.6985, 0.7173], ["O", "4e", 0.3971, 0.1119, 0.3811]], "relaxed_in": "r²SCAN+U (U = 2.5 eV on Fe)", "starting_structure": "a measured one from the Crystallography Open Database"}, "ground_state": {"method": "r²SCAN+U", "program": "dft", "energy_above_hull_meV_per_atom": 0}, "notes_on_the_results": {"notes": ["By their coarse meshes of k-points, the list's energies can be several meV off.", "Spins are opposed in all of the Fe1–Fe2 pairs at 3.32 Å.", "This is the lowest state found from 53 collinear starts. The list's distances and energies, per Fe, are from rougher runs with fewer k-points, on the structure relaxed from parallel spins. With the two compared states relaxed and with the full k-points, this state lies 45 meV per Fe below parallel spins. The list leaves out further states, from −40 up."]}}